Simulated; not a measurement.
{"subject": "Diffusion of Mg in place of Si, with one Si vacancy, along the (101) twin boundary of NiSi (MnP type)", "series": ["Vacancies, alone or with a guest, diffusing along the (101) twin boundary of NiSi (MnP type), in which the moving element changes", "Diffusion of Mg in place of Si, with one Si vacancy, along grain boundaries of NiSi (MnP type), in which the boundary changes"], "method": "Plane-wave PAW r²SCAN, at a cutoff of 480 eV, with no spin–orbit coupling, zero-point energy, tunnelling or entropy. The periodic cell has 224 sites and one defect, 10.1 Å from its images. Its size is fixed, as are the atoms at its second boundary, 13.3 Å away. The perfect crystal's cell has 96 sites, and meshes that are about as dense. A learned potential proposed the defect's forms and the hops between them, some of several atoms at once, within about 4.5 Å of the boundary. An optimiser of ours then relaxed on r²SCAN's forces the forms that might be lowest, and the forms and saddles of the lowest routes, aiming at 0.03 eV/Å, on 4 k-points and with a Gaussian smearing of 0.25 eV. Those runs had no spin. It passed by those of the host's hops that the potential, corrected by the case's DFT results, put about 0.3 eV or more under their route's top. For some lesser hop it found only a path that stays under the route's top, and no saddle. Hops in which atoms pass from site to site in a ring round the cell, or that take an antisite about half its width from the rest of the defect, were left out. Each relaxed hop was traced from end to end, in steps that move no atom by more than about 1 Å, so a short one may have no points but its ends and its top. No frequencies were calculated. Each energy is a single point on 21 k-points, with a search for lower electronic states, extrapolated from a smearing of 0.15 eV. There the program solves a few k-points and interpolates to the rest, and the search's trials take a coarser mesh. The other methods are such single points on r²SCAN's deciding structures, on 21 k-points, scaled to their own volume of NiSi: PBEsol (360 eV, lengths × 0.9978) and RPBE (360 eV, lengths × 1.0162). Lengths, charges and moments are r²SCAN's. A route is a chain of hops that carries Mg on without end, at least partly along the named direction, and its migration barrier is its highest point over that defect's lowest form. A guest and its vacancy or extra atom travel together, within about half the cell's width, so routes on which they part are left out. Of the host's atoms only Si was sent from site to site, so forms and routes with antisites weren't sought, though any that turned up count. They could raise or lower the barrier. Each migration barrier counts from the lowest state in its own cell, so where the boundary binds the mover it can have a higher one than the crystal and still carry more.", "known_errors": "In random cases without a gap, a second search, twice as hard and on another potential, changed the easiest direction's value by 0.03 eV on average (2% of the mean value), and by over 0.1 eV in 4 of 32, and the other direction's by 0.02 eV on average (1% of the mean value), and by over 0.1 eV in 3 of 32. In tests, mostly of metals' grain boundaries, a new search in a cell of about twice the area changed the easiest direction's value by 0.15 eV on average (8% of the mean value), and by over 0.1 eV in 7 of 12, and the other direction's by 0.13 eV on average (6% of the mean value), and by over 0.1 eV in 3 of 11. One ordered boundary or interface at 0 K isn't a real one, which is more disordered and has many routes. ", "lab_check": "Too few measurements could be compared to pass or fail our migration barriers in conducting compounds. The mean error of r²SCAN was 1.56 eV for 3 loosely measured activation energies of guests in films of TiN (205% of their size, with all of ours too high). Such measurements disagree widely, and a film may have open gaps between its grains.", "clean_boundary": {"method": "r²SCAN", "crystal": "MnP type", "disorientation_deg": 85.01, "energy_J_m2": 0.573, "excess_volume_A": 0.15, "roomiest_hole_radius_A": 2.06, "roomiest_hole_radius_in_the_bulk_A": 1.93, "repeat_in_coincidence_cells": 2, "found_by": "A search of 978 trials on interatomic potentials, ranked by the learned PET-MAD, varied the grains' slide, the boundary's number of atoms and its repeat, at the crystal's composition. r²SCAN relaxed the lowest candidates, and this is the lowest of those that ended soundly, or the simplest that ties with it."}, "in_the_perfect_crystal": [{"defect": "Mg in place of Si, with one Si vacancy", "searched": {"PET-MAD": {"starts": 53, "forms": 28, "paths": 196}, "r²SCAN": {"forms": 19, "paths": 5, "further_tops_looked_at": 7}}, "forms": [{"form": "A", "Mg": {"neighbours_A": {"Ni": [2.45, 2.47, 2.48, 2.53, 2.54, 2.63], "Si": [2.72, 2.77, 2.95, 2.95, 3.01]}, "next_atom_beyond_those_A": 3.13, "Voronoi_volume_A3": 13.9, "from_the_nearest_Si_site_A": 0.29, "Bader_charge_e": 1.59}, "emptiest_Si_site_before_it_was_emptied": {"neighbours_A": {"Ni": [2.26, 2.31, 2.31, 2.36, 2.39, 2.39], "Si": [2.65, 2.65]}, "next_atom_beyond_those_A": 3.16, "Voronoi_volume_A3": 12.3}, "nearest_atom_to_that_site_now_A": 2.0, "Mg_to_that_A": 4.42, "over_the_lowest_form_eV": {"r²SCAN": 0.0}}, {"form": "B", "Mg": {"neighbours_A": {"Ni": [2.42, 2.43, 2.49, 2.49, 2.5, 2.59], "Si": [2.73, 2.73, 2.97, 3.0]}, "next_atom_beyond_those_A": 3.11, "Voronoi_volume_A3": 13.8, "from_the_nearest_Si_site_A": 0.22, "Bader_charge_e": 1.59}, "emptiest_Si_site_before_it_was_emptied": {"neighbours_A": {"Ni": [2.26, 2.31, 2.31, 2.36, 2.39, 2.39], "Si": [2.65, 2.65]}, "next_atom_beyond_those_A": 3.16, "Voronoi_volume_A3": 12.3}, "nearest_atom_to_that_site_now_A": 2.25, "Mg_to_that_A": 5.07, "over_the_lowest_form_eV": {"r²SCAN": 0.05}}, {"form": "C", "Mg": {"neighbours_A": {"Ni": [2.41, 2.46, 2.47, 2.48, 2.52, 2.61], "Si": [2.74, 2.78, 2.91, 3.04]}, "next_atom_beyond_those_A": 3.14, "Voronoi_volume_A3": 13.9, "from_the_nearest_Si_site_A": 0.22, "Bader_charge_e": 1.59}, "emptiest_Si_site_before_it_was_emptied": {"neighbours_A": {"Ni": [2.26, 2.31, 2.31, 2.36, 2.39, 2.39], "Si": [2.65, 2.65]}, "next_atom_beyond_those_A": 3.16, "Voronoi_volume_A3": 12.3}, "nearest_atom_to_that_site_now_A": 2.06, "Mg_to_that_A": 4.46, "over_the_lowest_form_eV": {"r²SCAN": 0.08}}, {"form": "D", "Mg": {"neighbours_A": {"Ni": [2.38, 2.48, 2.51, 2.51, 2.52, 2.73], "Si": [2.65, 2.88, 3.03]}, "next_atom_beyond_those_A": 3.22, "Voronoi_volume_A3": 15.2, "from_the_nearest_Si_site_A": 0.31, "Bader_charge_e": 1.58}, "emptiest_Si_site_before_it_was_emptied": {"neighbours_A": {"Ni": [2.26, 2.31, 2.31, 2.36, 2.39, 2.39], "Si": [2.65, 2.65]}, "next_atom_beyond_those_A": 3.16, "Voronoi_volume_A3": 12.3}, "nearest_atom_to_that_site_now_A": 2.27, "Mg_to_that_A": 2.36, "over_the_lowest_form_eV": {"r²SCAN": 0.13}}, {"form": "E", "Mg": {"neighbours_A": {"Ni": [2.57, 2.58, 2.78, 2.93, 2.97, 3.0], "Si": [2.76, 2.76, 2.78, 2.94, 3.06]}, "next_atom_beyond_those_A": 3.32, "Voronoi_volume_A3": 17.1, "from_the_nearest_Si_site_A": 0.98, "Bader_charge_e": 1.62}, "emptiest_Si_site_before_it_was_emptied": {"neighbours_A": {"Ni": [2.26, 2.31, 2.31, 2.36, 2.39, 2.39], "Si": [2.65, 2.65]}, "next_atom_beyond_those_A": 3.16, "Voronoi_volume_A3": 12.3}, "nearest_atom_to_that_site_now_A": 1.85, "Mg_to_that_A": 1.85, "host_atoms_well_off_their_sites": 2, "over_the_lowest_form_eV": {"r²SCAN": 0.86}}], "main_hops": [{"hop": 1, "between_forms": ["D", "D"], "atoms_that_move_A": [["Mg", 2.09]], "Mg_at_the_top": {"neighbours_A": {"Ni": [2.3, 2.3]}, "next_atom_beyond_those_A": 2.68, "Voronoi_volume_A3": 15.8, "Bader_charge_e": 1.59}, "top_over_its_two_ends_eV": {"r²SCAN": [0.22, 0.22]}, "top_over_the_lowest_form_eV": {"r²SCAN": 0.35}}, {"hop": 2, "between_forms": ["A", "E"], "atoms_that_move_A": [["Si", 2.37], ["Ni", 1.45], ["Mg", 0.91]], "Mg_at_the_top": {"neighbours_A": {"Ni": [2.49, 2.53, 2.58, 2.59, 2.61, 2.77], "Si": [2.71, 2.88, 2.95, 2.99, 3.01]}, "next_atom_beyond_those_A": 3.2, "Voronoi_volume_A3": 15.3, "Bader_charge_e": 1.6}, "top_over_its_two_ends_eV": {"r²SCAN": [1.34, 0.48]}, "top_over_the_lowest_form_eV": {"r²SCAN": 1.34}}], "lowest_route_in_any_direction": {"hops_in_a_repeat": 18, "repeat_A": 3.35, "highest_hop": 2, "migration_barrier_eV": {"r²SCAN": 1.34, "PBEsol": 1.4, "RPBE": 1.23}}}], "at_the_boundary": [{"defect": "Mg in place of Si, with one Si vacancy", "searched": {"PET-MAD": {"starts": 284, "forms": 373, "paths": 996}, "r²SCAN": {"forms": 46, "paths": 35, "further_tops_looked_at": 42}}, "forms": [{"form": "A", "Mg": {"height_A": 0.3, "neighbours_A": {"Ni": [2.49, 2.5, 2.5, 2.51, 2.52, 3.03], "Si": [2.75, 2.76, 3.01, 3.03, 3.03]}, "next_atom_beyond_those_A": 3.23, "Voronoi_volume_A3": 15.2, "from_the_nearest_Si_site_A": 0.09, "Bader_charge_e": 1.6}, "emptiest_Si_site_before_it_was_emptied": {"height_A": 3.19, "neighbours_A": {"Ni": [2.31, 2.35, 2.35, 2.39, 2.4, 2.4], "Si": [2.63, 2.63]}, "next_atom_beyond_those_A": 2.9, "Voronoi_volume_A3": 12.6}, "nearest_atom_to_that_site_now_A": 2.35, "Mg_to_that_A": 5.72, "over_the_lowest_form_eV": {"r²SCAN": 0.0}}, {"form": "B", "Mg": {"height_A": 0.16, "neighbours_A": {"Ni": [2.57, 2.58, 2.77, 2.77, 2.8, 2.8, 2.81], "Si": [2.71, 2.72, 3.07]}, "next_atom_beyond_those_A": 3.34, "Voronoi_volume_A3": 16.5, "from_the_nearest_Si_site_A": 0.78, "Bader_charge_e": 1.6}, "emptiest_Si_site_before_it_was_emptied": {"height_A": 3.83, "neighbours_A": {"Ni": [2.27, 2.3, 2.3, 2.32, 2.42, 2.42], "Si": [2.66, 2.66]}, "next_atom_beyond_those_A": 3.14, "Voronoi_volume_A3": 12.4}, "nearest_atom_to_that_site_now_A": 0.99, "Mg_to_that_A": 3.73, "host_atoms_well_off_their_sites": 1, "over_the_lowest_form_eV": {"r²SCAN": 0.1}}, {"form": "C", "Mg": {"height_A": 0.37, "neighbours_A": {"Ni": [2.48, 2.49, 2.49, 2.51, 2.56, 3.08], "Si": [2.77, 2.81, 2.91, 3.06, 3.08]}, "next_atom_beyond_those_A": 3.13, "Voronoi_volume_A3": 15.3, "from_the_nearest_Si_site_A": 0.22, "Bader_charge_e": 1.6}, "emptiest_Si_site_before_it_was_emptied": {"height_A": 3.19, "neighbours_A": {"Ni": [2.31, 2.35, 2.35, 2.39, 2.4, 2.4], "Si": [2.63, 2.63]}, "next_atom_beyond_those_A": 2.9, "Voronoi_volume_A3": 12.6}, "nearest_atom_to_that_site_now_A": 2.03, "Mg_to_that_A": 4.38, "over_the_lowest_form_eV": {"r²SCAN": 0.16}}, {"form": "D", "Mg": {"height_A": 0.31, "neighbours_A": {"Ni": [2.49, 2.5, 2.5, 2.51, 2.51, 3.01], "Si": [2.74, 2.74, 3.0, 3.02, 3.03]}, "next_atom_beyond_those_A": 3.24, "Voronoi_volume_A3": 15.2, "from_the_nearest_Si_site_A": 0.11, "Bader_charge_e": 1.6}, "emptiest_Si_site_before_it_was_emptied": {"height_A": 2.58, "neighbours_A": {"Ni": [2.26, 2.3, 2.3, 2.34, 2.35, 2.37], "Si": [2.63, 2.64]}, "next_atom_beyond_those_A": 3.12, "Voronoi_volume_A3": 12.1}, "nearest_atom_to_that_site_now_A": 2.24, "Mg_to_that_A": 4.22, "over_the_lowest_form_eV": {"r²SCAN": 0.2}}, {"form": "E", "Mg": {"height_A": 0.32, "neighbours_A": {"Ni": [2.49, 2.49, 2.5, 2.52, 2.52, 3.03], "Si": [2.76, 2.76, 3.01, 3.04, 3.04]}, "next_atom_beyond_those_A": 3.19, "Voronoi_volume_A3": 15.3, "from_the_nearest_Si_site_A": 0.12, "Bader_charge_e": 1.59}, "emptiest_Si_site_before_it_was_emptied": {"height_A": 0.21, "neighbours_A": {"Ni": [2.29, 2.31, 2.31, 2.36, 2.37], "Si": [2.67, 2.67]}, "next_atom_beyond_those_A": 3.08, "Voronoi_volume_A3": 13.5}, "nearest_atom_to_that_site_now_A": 2.3, "Mg_to_that_A": 3.76, "over_the_lowest_form_eV": {"r²SCAN": 0.48}}, {"form": "F", "Mg": {"height_A": 0.23, "neighbours_A": {"Ni": [2.46, 2.49, 2.52, 2.53, 2.58], "Si": [2.71]}, "next_atom_beyond_those_A": 3.0, "Voronoi_volume_A3": 16.3, "from_the_nearest_Si_site_A": 0.08, "Bader_charge_e": 1.57}, "emptiest_Si_site_before_it_was_emptied": {"height_A": 1.82, "neighbours_A": {"Ni": [2.29, 2.31, 2.32, 2.32, 2.44], "Si": [2.66, 2.67, 2.71]}, "next_atom_beyond_those_A": 2.93, "Voronoi_volume_A3": 13.4}, "nearest_atom_to_that_site_now_A": 2.33, "Mg_to_that_A": 2.64, "over_the_lowest_form_eV": {"r²SCAN": 0.54}}, {"form": "G", "Mg": {"height_A": 1.8, "neighbours_A": {"Ni": [2.42, 2.44, 2.5, 2.52, 2.54], "Si": [2.68, 2.7, 2.72, 2.91]}, "next_atom_beyond_those_A": 3.09, "Voronoi_volume_A3": 14.6, "from_the_nearest_Si_site_A": 0.1, "Bader_charge_e": 1.59}, "emptiest_Si_site_before_it_was_emptied": {"height_A": 1.82, "neighbours_A": {"Ni": [2.29, 2.31, 2.32, 2.32, 2.44], "Si": [2.66, 2.67, 2.71]}, "next_atom_beyond_those_A": 2.93, "Voronoi_volume_A3": 13.4}, "nearest_atom_to_that_site_now_A": 2.21, "Mg_to_that_A": 6.14, "over_the_lowest_form_eV": {"r²SCAN": 0.57}}, {"form": "H", "Mg": {"height_A": 1.8, "neighbours_A": {"Ni": [2.44, 2.44, 2.49, 2.52, 2.55], "Si": [2.67, 2.7, 2.72, 2.85]}, "next_atom_beyond_those_A": 3.06, "Voronoi_volume_A3": 14.5, "from_the_nearest_Si_site_A": 0.11, "Bader_charge_e": 1.59}, "emptiest_Si_site_before_it_was_emptied": {"height_A": 0.21, "neighbours_A": {"Ni": [2.29, 2.31, 2.31, 2.36, 2.37], "Si": [2.67, 2.67]}, "next_atom_beyond_those_A": 3.08, "Voronoi_volume_A3": 13.5}, "nearest_atom_to_that_site_now_A": 2.22, "Mg_to_that_A": 4.13, "over_the_lowest_form_eV": {"r²SCAN": 0.76}}, {"form": "I", "Mg": {"height_A": 2.66, "neighbours_A": {"Ni": [2.43, 2.46, 2.48, 2.48, 2.53, 2.59], "Si": [2.72, 2.8, 2.91, 2.92, 3.03]}, "next_atom_beyond_those_A": 3.09, "Voronoi_volume_A3": 13.6, "from_the_nearest_Si_site_A": 0.25, "Bader_charge_e": 1.6}, "emptiest_Si_site_before_it_was_emptied": {"height_A": 0.21, "neighbours_A": {"Ni": [2.29, 2.31, 2.31, 2.36, 2.37], "Si": [2.67, 2.67]}, "next_atom_beyond_those_A": 3.08, "Voronoi_volume_A3": 13.5}, "nearest_atom_to_that_site_now_A": 1.91, "Mg_to_that_A": 4.06, "over_the_lowest_form_eV": {"r²SCAN": 0.81}}, {"form": "J", "Mg": {"height_A": 1.63, "neighbours_A": {"Ni": [2.41, 2.46, 2.51, 2.55, 2.69], "Si": [2.7, 2.8, 2.9]}, "next_atom_beyond_those_A": 3.07, "Voronoi_volume_A3": 16.2, "from_the_nearest_Si_site_A": 0.27, "Bader_charge_e": 1.57}, "emptiest_Si_site_before_it_was_emptied": {"height_A": 0.21, "neighbours_A": {"Ni": [2.29, 2.31, 2.31, 2.36, 2.37], "Si": [2.67, 2.67]}, "next_atom_beyond_those_A": 3.08, "Voronoi_volume_A3": 13.5}, "nearest_atom_to_that_site_now_A": 2.34, "Mg_to_that_A": 2.4, "over_the_lowest_form_eV": {"r²SCAN": 0.83}}, {"form": "K", "Mg": {"height_A": 1.59, "neighbours_A": {"Ni": [2.47, 2.47, 2.49, 2.74, 3.0], "Si": [2.85, 2.93, 2.97, 2.99, 3.04]}, "next_atom_beyond_those_A": 3.12, "Voronoi_volume_A3": 17.1, "from_the_nearest_Si_site_A": 1.01, "Bader_charge_e": 1.58}, "emptiest_Si_site_before_it_was_emptied": {"height_A": 0.21, "neighbours_A": {"Ni": [2.29, 2.31, 2.31, 2.36, 2.37], "Si": [2.67, 2.67]}, "next_atom_beyond_those_A": 3.08, "Voronoi_volume_A3": 13.5}, "nearest_atom_to_that_site_now_A": 2.17, "Mg_to_that_A": 3.49, "host_atoms_well_off_their_sites": 1, "over_the_lowest_form_eV": {"r²SCAN": 0.97}}], "main_hops": [{"hop": 1, "between_forms": ["F", "J"], "atoms_that_move_A": [["Mg", 2.38]], "Mg_at_the_top": {"height_A": 0.99, "neighbours_A": {"Ni": [2.29, 2.37, 2.55], "Si": [2.64]}, "next_atom_beyond_those_A": 2.93, "Voronoi_volume_A3": 17.8, "Bader_charge_e": 1.57}, "top_over_its_two_ends_eV": {"r²SCAN": [0.55, 0.26]}, "top_over_the_lowest_form_eV": {"r²SCAN": 1.09}}, {"hop": 2, "between_forms": ["C", "one that isn't listed"], "atoms_that_move_A": [["Si", 3.24]], "Si_at_the_top": {"height_A": 2.58, "neighbours_A": {"Ni": [2.22, 2.23, 2.23, 2.43], "Si": [2.4, 2.57, 2.58]}, "next_atom_beyond_those_A": 2.9, "Voronoi_volume_A3": 13.6, "Bader_charge_e": 0.5}, "top_over_the_lowest_form_eV": {"r²SCAN": 1.31}}, {"hop": 3, "between_forms": ["one that isn't listed", "one that isn't listed"], "atoms_that_move_A": [["Si", 1.77]], "Si_at_the_top": {"height_A": 1.71, "neighbours_A": {"Ni": [2.2, 2.23, 2.26, 2.56, 2.84], "Si": [2.51, 2.7, 2.78, 2.79]}, "next_atom_beyond_those_A": 3.19, "Voronoi_volume_A3": 14.0, "Bader_charge_e": 0.47}, "top_over_the_lowest_form_eV": {"r²SCAN": 1.39}}, {"hop": 4, "between_forms": ["one that isn't listed", "I"], "atoms_that_move_A": [["Si", 3.5]], "Si_at_the_top": {"height_A": 0.26, "neighbours_A": {"Ni": [2.15, 2.23, 2.26]}, "next_atom_beyond_those_A": 2.55, "Voronoi_volume_A3": 14.2, "Bader_charge_e": 0.63}, "top_over_the_lowest_form_eV": {"r²SCAN": 1.42}}, {"hop": 5, "between_forms": ["E", "D"], "atoms_that_move_A": [["Si", 2.92]], "Si_at_the_top": {"height_A": 1.46, "neighbours_A": {"Ni": [2.14, 2.2, 2.22]}, "next_atom_beyond_those_A": 2.69, "Voronoi_volume_A3": 15.7, "Bader_charge_e": 0.63}, "top": "A saddle that converged only to 0.03 eV/Å.", "top_over_its_two_ends_eV": {"r²SCAN": [0.95, 1.22]}, "top_over_the_lowest_form_eV": {"r²SCAN": 1.42}}, {"hop": 6, "between_forms": ["K", "I"], "atoms_that_move_A": [["Ni", 1.38], ["Mg", 1.1], ["Si", 1.06]], "Mg_at_the_top": {"height_A": 2.25, "neighbours_A": {"Ni": [2.45, 2.53, 2.53, 2.61, 2.64, 2.75], "Si": [2.78, 2.83, 2.9, 2.9]}, "next_atom_beyond_those_A": 3.14, "Voronoi_volume_A3": 14.9, "Bader_charge_e": 1.59}, "top_over_its_two_ends_eV": {"r²SCAN": [0.46, 0.62]}, "top_over_the_lowest_form_eV": {"r²SCAN": 1.43}}, {"hop": 7, "between_forms": ["one that isn't listed", "one that isn't listed"], "atoms_that_move_A": [["Si", 1.82]], "Si_at_the_top": {"height_A": 1.72, "neighbours_A": {"Ni": [2.19, 2.24, 2.26, 2.55, 2.83], "Si": [2.51, 2.73, 2.75, 2.77]}, "next_atom_beyond_those_A": 3.2, "Voronoi_volume_A3": 14.0, "Bader_charge_e": 0.47}, "top_over_the_lowest_form_eV": {"r²SCAN": 1.43}}, {"hop": 8, "between_forms": ["one that isn't listed", "one that isn't listed"], "atoms_that_move_A": [["Si", 2.55]], "Si_at_the_top": {"height_A": 0.47, "neighbours_A": {"Ni": [2.12, 2.13]}, "next_atom_beyond_those_A": 2.39, "Voronoi_volume_A3": 16.0, "Bader_charge_e": 0.69}, "top_over_the_lowest_form_eV": {"r²SCAN": 1.44}}, {"hop": 9, "between_forms": ["H", "G"], "atoms_that_move_A": [["Si", 2.58]], "Si_at_the_top": {"height_A": 1.26, "neighbours_A": {"Ni": [2.15, 2.19, 2.25]}, "next_atom_beyond_those_A": 2.52, "Voronoi_volume_A3": 15.7, "Bader_charge_e": 0.59}, "top_over_its_two_ends_eV": {"r²SCAN": [0.7, 0.88]}, "top_over_the_lowest_form_eV": {"r²SCAN": 1.45}}], "lowest_route_along_[010]": {"hops_in_a_repeat": 22, "repeat_A": {"[010]": 6.69, "[-101]": 0.0}, "highest_hop": 9, "migration_barrier_eV": {"r²SCAN": 1.45, "PBEsol": 1.51, "RPBE": 1.34}}, "lowest_route_along_[-101]": {"hops_in_a_repeat": 22, "repeat_A": {"[010]": 0.0, "[-101]": 7.56}, "highest_hop": 6, "migration_barrier_eV": {"r²SCAN": 1.43, "PBEsol": 1.54, "RPBE": 1.27}}}], "result": {"in the perfect crystal": {"migration_barrier_eV": {"r²SCAN": 1.34, "PBEsol": 1.4, "RPBE": 1.23}}, "along [010]": {"migration_barrier_eV": {"r²SCAN": 1.45, "PBEsol": 1.51, "RPBE": 1.34}}, "along [-101]": {"migration_barrier_eV": {"r²SCAN": 1.43, "PBEsol": 1.54, "RPBE": 1.27}}, "segregation_energy_eV_negative_if_bound": {"r²SCAN": -0.16, "PBEsol": -0.1, "RPBE": -0.16}, "easiest_top_over_the_lowest_state_in_the_perfect_crystal_eV": {"r²SCAN": 1.27, "PBEsol": 1.4, "RPBE": 1.11}, "easiest_direction_less_the_perfect_crystal_eV": {"r²SCAN": 0.09, "PBEsol": 0.1, "RPBE": 0.03}, "agreement": "In r²SCAN and PBEsol the migration barrier is higher along the boundary. In RPBE the difference is within 0.05 eV of zero. They span 0.07 eV, or 70% of the largest.", "with_the_segregation_energy_counted": {"about": "That difference plus the segregation energy is the change in the activation energy of the flux that this defect carries, while it's dilute and in equilibrium with the perfect crystal. A strongly bound one soon fills its sites, and then gains less. Another defect may carry more.", "easiest_direction_less_the_perfect_crystal_eV": {"r²SCAN": -0.07, "PBEsol": 0.0, "RPBE": -0.12}, "agreement": "In r²SCAN and RPBE that flux has a lower activation energy along the boundary. In PBEsol the difference is within 0.05 eV of zero. They span 0.12 eV, or 100% of the largest."}, "log10_rates": {"about": "The common logarithm of (kT/h) exp(−E/kT), per second, with that migration barrier as E. The prefactor is assumed, and entropies and correlation are left out, so it may be off by a few powers of ten. It's for a defect that is already there.", "at_100_C": {"easiest direction": {"r²SCAN": -6.4, "PBEsol": -7.5, "RPBE": -4.3, "spread": 3.2}, "perfect crystal": {"r²SCAN": -5.2, "PBEsol": -6.0, "RPBE": -3.7, "spread": 2.3}}, "at_400_C": {"easiest direction": {"r²SCAN": 2.4, "PBEsol": 1.8, "RPBE": 3.6, "spread": 1.8}, "perfect crystal": {"r²SCAN": 3.1, "PBEsol": 2.7, "RPBE": 3.9, "spread": 1.2}}}}, "structures": {"of": "Mg in place of Si, with one Si vacancy, at the boundary, relaxed in r²SCAN", "cell_A": [[6.6893, 7.5588, 0.0], [-6.6893, 7.5588, 0.0], [0.0, 0.0, 26.6576]], "boundary_at_z_A": 13.33, "symbols": "Ni Ni Ni Ni Ni Ni Ni Ni Ni Ni Ni Ni Ni Ni Ni Ni Ni Ni Ni Ni Ni Ni Ni Ni Si Si Si Si Si Si Si Si Si Si Si Si Si Si Si Si Ni Ni Ni Ni Ni Ni Ni Ni Ni Ni Ni Ni Ni Ni Ni Ni Ni Ni Ni Ni Ni Ni Ni Ni Ni Ni Ni Ni Ni Ni Ni Ni Ni Ni Ni Ni Ni Ni Ni Ni Ni Ni Ni Ni Ni Ni Ni Ni Ni Ni Ni Ni Ni Ni Ni Ni Ni Ni Ni Ni Ni Ni Ni Ni Ni Ni Ni Ni Ni Ni Ni Ni Ni Ni Ni Ni Ni Ni Ni Ni Ni Ni Ni Ni Ni Ni Ni Ni Si Si Si Si Si Si Si Si Si Si Si Si Si Si Si Si Si Si Si Si Si Si Si Si Si Si Si Si Si Si Si Si Si Si Si Si Si Si Si Si Si Si Si Si Si Si Si Si Si Si Si Si Si Si Si Si Si Si Si Si Si Si Si Si Si Si Si Si Si Si Si Si Si Si Si Si Si Si Si Si Si Si Si Si Si Si Si Si Si Si Si Si Si Si Mg", "lowest_form_A": [[0.57, 6.38, 0.34], [4.44, 6.38, 0.34], [0.96, 4.14, 1.7], [4.05, 4.14, 1.7], [2.51, 0.21, 1.78], [5.85, 0.26, 1.91], [5.85, 4.04, 24.75], [2.51, 3.99, 24.88], [0.96, 0.36, 24.96], [4.05, 0.36, 24.96], [4.44, 2.61, 26.31], [0.57, 2.6, 26.31], [0.57, 13.94, 0.34], [4.44, 13.94, 0.34], [0.96, 11.7, 1.7], [4.05, 11.7, 1.7], [2.51, 7.77, 1.78], [5.85, 7.82, 1.91], [5.85, 11.6, 24.75], [2.51, 11.55, 24.88], [0.96, 7.92, 24.96], [4.05, 7.92, 24.96], [4.44, 10.16, 26.31], [0.57, 10.16, 26.31], [2.51, 5.13, 0.21], [5.85, 4.46, 0.3], [0.84, 1.82, 1.82], [4.18, 1.82, 1.82], [0.84, 5.6, 24.84], [4.18, 5.6, 24.84], [5.85, 0.68, 26.36], [2.51, 1.35, 26.45], [2.51, 12.69, 0.21], [5.85, 12.02, 0.3], [0.84, 9.38, 1.82], [4.18, 9.38, 1.82], [0.84, 13.16, 24.84], [4.18, 13.16, 24.84], [5.85, 8.24, 26.36], [2.51, 8.91, 26.45], [0.83, 2.87, 4.03], [4.18, 2.87, 4.03], [2.51, 6.61, 4.14], [5.85, 6.57, 4.14], [4.17, 0.66, 5.45], [0.84, 0.66, 5.46], [5.85, 4.37, 5.51], [2.51, 4.38, 5.55], [4.18, 6.98, 7.83], [0.82, 6.99, 7.8], [5.84, 3.15, 7.86], [2.51, 3.15, 7.86], [0.84, 4.78, 9.19], [4.18, 4.78, 9.22], [5.82, 0.95, 9.28], [2.53, 0.95, 9.28], [0.8, 3.53, 11.43], [4.18, 3.61, 11.53], [5.93, 7.26, 11.55], [2.44, 7.27, 11.54], [2.04, 4.98, 13.02], [6.32, 4.95, 13.02], [6.11, 1.21, 13.68], [2.25, 1.23, 13.69], [5.73, 3.44, 15.04], [2.72, 3.47, 14.93], [4.24, 7.41, 15.24], [0.8, 7.32, 15.26], [5.87, 4.7, 17.36], [2.56, 4.72, 17.35], [4.17, 0.98, 17.47], [0.84, 0.94, 17.53], [2.5, 6.92, 18.81], [5.83, 6.9, 18.82], [0.84, 3.19, 18.87], [4.17, 3.2, 18.87], [2.51, 0.58, 21.12], [5.86, 0.6, 21.16], [0.84, 4.44, 21.22], [4.16, 4.43, 21.21], [5.85, 2.79, 22.52], [2.5, 2.83, 22.52], [0.83, 6.65, 22.64], [4.18, 6.64, 22.64], [0.83, 10.43, 4.03], [4.18, 10.43, 4.02], [2.5, 14.17, 4.13], [5.85, 14.13, 4.14], [4.18, 8.21, 5.45], [0.84, 8.22, 5.46], [5.85, 11.92, 5.5], [2.51, 11.92, 5.54], [4.18, 14.55, 7.77], [0.85, 14.55, 7.8], [5.84, 10.69, 7.86], [2.52, 10.69, 7.86], [0.83, 12.34, 9.18], [4.18, 12.3, 9.19], [5.87, 8.49, 9.28], [2.5, 8.49, 9.28], [0.86, 11.09, 11.41], [4.18, 11.1, 11.55], [5.69, 14.8, 11.63], [2.66, 14.79, 11.64], [2.28, 12.52, 12.99], [6.08, 12.55, 12.98], [6.14, 8.74, 13.69], [2.21, 8.71, 13.68], [5.58, 10.99, 14.9], [2.67, 10.97, 15.03], [4.14, 14.95, 15.14], [0.87, 14.92, 15.28], [5.8, 12.27, 17.35], [2.51, 12.26, 17.36], [4.2, 8.54, 17.51], [0.83, 8.54, 17.48], [2.54, 14.46, 18.81], [5.86, 14.48, 18.8], [0.84, 10.76, 18.84], [4.19, 10.76, 18.88], [2.5, 8.15, 21.12], [5.86, 8.14, 21.16], [0.85, 12.0, 21.2], [4.19, 11.98, 21.2], [5.86, 10.35, 22.52], [2.51, 10.38, 22.52], [0.83, 14.2, 22.63], [4.19, 14.2, 22.64], [0.83, 6.3, 2.58], [4.18, 6.3, 2.58], [5.85, 4.37, 3.2], [2.51, 4.4, 3.32], [2.5, 1.3, 3.83], [5.85, 1.3, 3.88], [4.18, 5.96, 5.7], [0.83, 5.96, 5.69], [4.18, 2.87, 6.29], [0.83, 2.87, 6.3], [5.85, 0.94, 7.02], [2.51, 0.95, 7.02], [5.85, 5.41, 7.65], [2.51, 5.42, 7.66], [0.84, 2.5, 9.44], [4.17, 2.53, 9.5], [4.18, 6.99, 10.12], [0.76, 6.99, 10.08], [5.88, 5.08, 10.81], [2.48, 5.08, 10.81], [5.85, 2.0, 11.51], [2.5, 2.0, 11.52], [0.78, 6.9, 13.06], [4.2, 2.5, 13.51], [0.8, 3.14, 13.7], [2.53, 5.76, 15.19], [5.86, 5.78, 15.16], [2.42, 1.43, 15.96], [5.84, 1.29, 15.93], [4.14, 3.19, 16.63], [4.19, 6.28, 17.18], [0.84, 6.18, 17.21], [2.49, 1.63, 18.99], [5.85, 1.62, 19.02], [2.48, 4.71, 19.61], [5.85, 4.7, 19.64], [0.83, 6.64, 20.37], [4.17, 6.63, 20.37], [0.84, 2.18, 20.96], [4.18, 2.17, 20.97], [5.85, 5.08, 22.77], [2.5, 5.08, 22.83], [2.51, 0.62, 23.34], [5.85, 0.59, 23.47], [0.83, 2.52, 24.07], [4.18, 2.52, 24.07], [0.83, 13.86, 2.58], [4.18, 13.86, 2.58], [5.85, 11.93, 3.19], [2.51, 11.96, 3.31], [2.51, 8.86, 3.83], [5.85, 8.86, 3.88], [4.18, 13.51, 5.67], [0.84, 13.51, 5.69], [4.18, 10.41, 6.29], [0.83, 10.42, 6.3], [5.85, 8.48, 7.03], [2.51, 8.49, 7.03], [5.85, 12.95, 7.63], [2.51, 12.96, 7.64], [0.83, 10.05, 9.43], [4.18, 10.04, 9.49], [4.17, 14.5, 10.0], [0.91, 14.54, 10.08], [5.84, 12.61, 10.74], [2.52, 12.61, 10.75], [5.86, 9.52, 11.5], [2.5, 9.53, 11.49], [0.88, 14.46, 13.08], [4.17, 13.82, 13.17], [4.15, 9.87, 13.51], [0.86, 10.66, 13.65], [2.52, 13.3, 15.16], [5.83, 13.28, 15.18], [2.51, 8.81, 15.93], [5.96, 8.97, 15.96], [0.85, 10.75, 16.52], [4.22, 10.71, 16.64], [4.18, 13.84, 17.17], [0.84, 13.82, 17.23], [2.5, 9.18, 19.01], [5.88, 9.17, 19.0], [2.52, 12.27, 19.63], [5.88, 12.26, 19.61], [0.84, 14.2, 20.35], [4.2, 14.18, 20.37], [0.84, 9.74, 20.96], [4.19, 9.72, 20.98], [5.85, 12.64, 22.77], [2.51, 12.64, 22.82], [2.51, 8.18, 23.35], [5.86, 8.14, 23.46], [0.83, 10.08, 24.07], [4.18, 10.08, 24.07], [4.18, 6.24, 13.03]], "top_of_the_easiest_route_A": [[0.57, 6.38, 0.34], [4.44, 6.38, 0.34], [0.96, 4.14, 1.7], [4.05, 4.14, 1.7], [2.51, 0.21, 1.78], [5.85, 0.26, 1.91], [5.85, 4.04, 24.75], [2.51, 3.99, 24.88], [0.96, 0.36, 24.96], [4.05, 0.36, 24.96], [4.44, 2.61, 26.31], [0.57, 2.6, 26.31], [0.57, 13.94, 0.34], [4.44, 13.94, 0.34], [0.96, 11.7, 1.7], [4.05, 11.7, 1.7], [2.51, 7.77, 1.78], [5.85, 7.82, 1.91], [5.85, 11.6, 24.75], [2.51, 11.55, 24.88], [0.96, 7.92, 24.96], [4.05, 7.92, 24.96], [4.44, 10.16, 26.31], [0.57, 10.16, 26.31], [2.51, 5.13, 0.21], [5.85, 4.46, 0.3], [0.84, 1.82, 1.82], [4.18, 1.82, 1.82], [0.84, 5.6, 24.84], [4.18, 5.6, 24.84], [5.85, 0.68, 26.36], [2.51, 1.35, 26.45], [2.51, 12.69, 0.21], [5.85, 12.02, 0.3], [0.84, 9.38, 1.82], [4.18, 9.38, 1.82], [0.84, 13.16, 24.84], [4.18, 13.16, 24.84], [5.85, 8.24, 26.36], [2.51, 8.91, 26.45], [0.84, 2.86, 4.02], [4.19, 2.86, 4.03], [2.51, 6.61, 4.13], [5.86, 6.57, 4.14], [4.18, 0.65, 5.46], [0.85, 0.65, 5.45], [5.86, 4.36, 5.5], [2.52, 4.36, 5.54], [4.19, 6.97, 7.79], [0.85, 6.97, 7.79], [5.86, 3.12, 7.85], [2.52, 3.12, 7.87], [0.86, 4.76, 9.18], [4.22, 4.73, 9.17], [5.88, 0.9, 9.29], [2.51, 0.91, 9.3], [0.81, 3.55, 11.43], [4.22, 3.56, 11.44], [5.78, 7.24, 11.62], [2.54, 7.19, 11.56], [2.46, 4.84, 13.0], [5.92, 4.95, 13.06], [5.71, 1.12, 13.69], [2.3, 1.21, 13.69], [5.72, 3.43, 15.08], [2.54, 3.46, 15.09], [4.43, 7.13, 14.76], [0.64, 7.3, 15.16], [5.83, 4.71, 17.37], [2.48, 4.76, 17.32], [4.16, 0.99, 17.51], [0.77, 1.01, 17.48], [2.52, 6.95, 18.74], [5.85, 6.91, 18.81], [0.83, 3.22, 18.84], [4.16, 3.22, 18.89], [2.5, 0.59, 21.12], [5.85, 0.6, 21.16], [0.86, 4.45, 21.2], [4.16, 4.44, 21.2], [5.85, 2.79, 22.52], [2.5, 2.83, 22.53], [0.83, 6.65, 22.63], [4.18, 6.65, 22.63], [0.83, 10.42, 4.02], [4.19, 10.42, 4.02], [2.51, 14.16, 4.14], [5.85, 14.13, 4.14], [4.19, 8.21, 5.44], [0.84, 8.2, 5.44], [5.86, 11.92, 5.5], [2.51, 11.93, 5.54], [4.18, 14.54, 7.8], [0.83, 14.54, 7.81], [5.86, 10.7, 7.85], [2.5, 10.7, 7.84], [0.81, 12.31, 9.22], [4.18, 12.32, 9.19], [5.85, 8.48, 9.28], [2.53, 8.47, 9.23], [0.9, 11.05, 11.51], [4.16, 11.1, 11.48], [5.87, 14.76, 11.61], [2.52, 14.8, 11.6], [2.4, 12.63, 12.99], [5.92, 12.53, 12.98], [6.08, 8.78, 13.64], [1.42, 8.89, 13.11], [5.68, 11.0, 15.02], [2.74, 11.15, 15.04], [4.18, 14.95, 15.25], [0.79, 14.91, 15.26], [5.86, 12.27, 17.38], [2.5, 12.28, 17.4], [4.26, 8.54, 17.6], [0.79, 8.58, 17.49], [2.49, 14.48, 18.82], [5.84, 14.48, 18.82], [0.82, 10.77, 18.84], [4.19, 10.79, 18.93], [2.5, 8.16, 21.11], [5.86, 8.15, 21.18], [0.83, 11.99, 21.21], [4.17, 12.0, 21.21], [5.85, 10.36, 22.52], [2.5, 10.39, 22.53], [0.82, 14.21, 22.65], [4.18, 14.2, 22.64], [0.83, 6.3, 2.58], [4.18, 6.3, 2.58], [5.85, 4.37, 3.19], [2.51, 4.4, 3.31], [2.51, 1.3, 3.83], [5.85, 1.3, 3.88], [4.19, 5.94, 5.68], [0.84, 5.94, 5.68], [4.19, 2.85, 6.29], [0.84, 2.85, 6.29], [5.86, 0.92, 7.02], [2.51, 0.92, 7.03], [5.86, 5.38, 7.63], [2.53, 5.38, 7.65], [0.84, 2.48, 9.46], [4.2, 2.46, 9.47], [4.19, 6.94, 10.06], [0.87, 6.94, 10.06], [5.85, 5.06, 10.81], [2.55, 5.04, 10.76], [5.9, 1.94, 11.54], [2.51, 1.99, 11.51], [0.93, 6.6, 13.09], [4.11, 2.84, 13.52], [0.8, 3.15, 13.63], [2.51, 5.83, 15.07], [5.96, 5.65, 15.23], [2.47, 1.3, 15.94], [5.86, 1.32, 15.94], [0.77, 3.21, 16.54], [4.13, 3.18, 16.66], [4.18, 6.36, 17.01], [0.82, 6.33, 17.16], [2.48, 1.63, 19.01], [5.84, 1.63, 19.03], [2.5, 4.75, 19.59], [5.84, 4.72, 19.64], [0.84, 6.66, 20.35], [4.17, 6.65, 20.35], [0.84, 2.19, 20.98], [4.17, 2.17, 20.99], [5.84, 5.08, 22.77], [2.51, 5.09, 22.84], [2.51, 0.62, 23.35], [5.85, 0.59, 23.47], [0.83, 2.52, 24.08], [4.18, 2.52, 24.08], [0.83, 13.86, 2.58], [4.18, 13.86, 2.58], [5.86, 11.92, 3.19], [2.51, 11.96, 3.32], [2.51, 8.86, 3.82], [5.86, 8.86, 3.88], [4.19, 13.5, 5.69], [0.84, 13.51, 5.7], [4.19, 10.41, 6.28], [0.84, 10.4, 6.28], [5.86, 8.49, 7.01], [2.52, 8.49, 6.99], [5.86, 12.95, 7.64], [2.5, 12.96, 7.66], [0.84, 10.04, 9.44], [4.19, 10.06, 9.42], [4.19, 14.53, 10.07], [0.8, 14.53, 10.11], [5.86, 12.61, 10.73], [2.5, 12.63, 10.75], [5.83, 9.52, 11.48], [2.58, 9.47, 11.34], [0.77, 14.39, 13.08], [4.2, 14.25, 13.13], [4.09, 10.05, 13.5], [0.86, 10.99, 13.79], [2.52, 13.4, 15.17], [5.74, 13.26, 15.16], [5.73, 8.8, 15.88], [0.9, 10.74, 16.51], [4.17, 10.69, 16.7], [4.17, 13.84, 17.23], [0.83, 13.83, 17.24], [2.49, 9.2, 18.97], [5.88, 9.19, 19.08], [2.49, 12.27, 19.65], [5.86, 12.29, 19.65], [0.82, 14.19, 20.38], [4.17, 14.2, 20.37], [0.83, 9.74, 20.96], [4.17, 9.73, 20.99], [5.86, 12.64, 22.77], [2.5, 12.64, 22.83], [2.51, 8.18, 23.34], [5.85, 8.15, 23.48], [0.83, 10.08, 24.08], [4.18, 10.09, 24.07], [2.61, 8.68, 15.58]]}, "run_times": ["search for forms and paths on the learned potential PET-MAD, 2 runs (223 atoms): 53 to 14,611 s each on 16 vCPUs (AMD EPYC 9755).", "r²SCAN relaxations of forms, paths and saddles in the DFT code, 29 runs (223 atoms): 14 to 225 s each on one H100.", "force constants on the learned potential PET-MAD, from which DFT's optimiser starts, 24 runs (223 atoms): 69 to 687 s each on 8 vCPUs (AMD EPYC 9755).", "search for forms and paths on the learned potential PET-MAD, 17 runs (95 to 223 atoms): 2 to 942 s each on 8 vCPUs (AMD EPYC, AMD EPYC 9755, Intel Xeon).", "r²SCAN single point, with a search for lower electronic states, in the DFT code, 22 runs (223 atoms): 55 to 71 s each on one H100.", "PBEsol stresses of the perfect crystal, for its lattice, in the DFT code (8 atoms): 54 s on 16 vCPUs (AMD EPYC).", "PBEsol single point, with a search for lower electronic states, in the DFT code, 9 runs (223 atoms): 29 to 38 s each on one H100.", "RPBE stresses of the perfect crystal, for its lattice, in the DFT code (8 atoms): 49 s on 16 vCPUs (AMD EPYC).", "RPBE single point, with a search for lower electronic states, in the DFT code, 9 runs (223 atoms): 29 to 39 s each on one H100.", "r²SCAN single point, with a search for lower electronic states, in the DFT code (224 atoms): 55 s on one H200.", "PBEsol single point, with a search for lower electronic states, in the DFT code (224 atoms): 27 s on one H200.", "RPBE single point, with a search for lower electronic states, in the DFT code (224 atoms): 39 s on one H200.", "r²SCAN relaxations of forms, paths and saddles in the DFT code, 25 runs (95 atoms): 157 to 728 s each on 8 vCPUs (AMD EPYC 9755).", "r²SCAN single point, with a search for lower electronic states, in the DFT code, 8 runs (95 to 96 atoms): 413 to 752 s each on 8 vCPUs (AMD EPYC, AMD EPYC 9755).", "PBEsol single point, with a search for lower electronic states, in the DFT code, 4 runs (95 to 96 atoms): 172 to 295 s each on 8 vCPUs (AMD EPYC, AMD EPYC 9755).", "RPBE single point, with a search for lower electronic states, in the DFT code, 4 runs (95 to 96 atoms): 156 to 307 s each on 8 vCPUs (AMD EPYC, AMD EPYC 9755)."]}